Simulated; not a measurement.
{"formula": "RhPtZn2", "space_group": "Fm-3m", "property": "Bader charges", "method": {"name": "r²SCAN, with Bader's analysis of the density", "program": "our DFT code", "known_error": "In our tests on over 100 crystals, our DFT code's and VASP's mean charges of an element differed by 0.01 e in the median, and by about 0.3 e at most, in perchlorates, where our DFT code's match a calculation with all the electrons."}, "notes": ["A Bader charge is not an oxidation state: in a salt it's usually smaller, and in an alloy it also counts how the atoms share the space.", "Our own script averages the atoms' charges, and gives any maximum of the density on a bond between two like atoms of a non-metal or metalloid to those atoms.", "Electrons between the atoms, as in an electride, count as an atom's unless the density has a maximum there.", "The values leave out spin–orbit coupling."], "values": {"mean_charges_e": {"Rh": -0.36, "Pt": -0.81, "Zn": 0.59}, "mean_basin_volumes_Å3": {"Rh": 15.9, "Pt": 18.5, "Zn": 10.1}}, "structure": {"cell": {"a": 6.019}, "sites": [["Rh", "4a", 0, 0, 0], ["Pt", "4b", 0.5, 0.5, 0.5], ["Zn", "8c", 0.25, 0.25, 0.25]], "relaxed_in": "r²SCAN", "starting_structure": "a calculated one from the Open Quantum Materials Database"}, "ground_state": {"method": "r²SCAN", "program": "our DFT code", "energy_above_hull_meV_per_atom": 0, "magnetic_order": "none"}, "run_times": {"this_property": ["Our DFT code, r²SCAN single point with Bader charges (4 atoms, 16×16×16 k-mesh): 11 s on 4 vCPUs (AMD EPYC)."]}}